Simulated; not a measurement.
{"formula": "CoIrSe6", "space_group": "P-1", "property": "optical response and colour of a metal", "method": {"name": "r²SCAN", "program": "dft", "known_error": "In our tests on 21 metals, its reflectance near 633 nm missed the measured one by 4 percentage points in the median, but by 19 to 28 in copper, TiN and AuAl₂, and in an earlier test by 38 in VN."}, "notes": ["The spectrum is that of independent particles, without local fields or spin–orbit coupling. The free electrons' damping isn't calculated, but taken as 0.1 eV. The transitions between bands are smeared by 0.1 eV, and their lifetimes, which would smooth peaks and dips, are left out.", "A reflectance is a flat surface's at normal incidence, and the colour is that of its mirror reflection in daylight. They and ε are means over polarisations. The film is free-standing and has that mean ε, and the sunlight is AM1.5G. The sphere is far smaller than the wavelength, and a value for a range is a mean over photon energy."], "caution": "The crystal's structure or ground state is in some doubt; see the notes after the results.", "values": {"unscreened_plasma_energy_of_free_electrons_eV": null, "polarisation_of_plasmon_and_onset": "none, as they are those of the mean ε", "lowest_plasmon_eV": null, "interband_onset_eV": null, "reflectance_percent": {"450 nm": 47, "550 nm": 47, "633 nm": 47, "650 nm": 48}, "permittivity_at_633_nm": {"ε1": 12, "ε2": 17}, "interband_ε2": {"0.5 eV": 6.7, "0.75 eV": 11, "1 eV": 14, "1.25 eV": 14, "1.5 eV": 18, "2 eV": 17, "3 eV": 19, "5 eV": 7.2}, "colour_CIELAB": {"L*": 74, "a*": 0, "b*": -1, "C*": 1}, "sunlight_absorbed_by_an_opaque_piece_percent": 52, "daylight_through_a_10_nm_film_percent": 24, "width_of_hyperbolic_range_eV": 0.0, "absorption_of_a_small_sphere_in_water_um2_per_um3": {"400 to 700 nm": 9.9, "700 to 1350 nm": 2.8}, "mean_interband_ε2_from_800_to_2500_nm": 13}, "structure": {"cell": {"a": 5.864, "b": 5.943, "c": 6.051, "alpha": 118.65, "beta": 115.04, "gamma": 93.7}, "sites": [["Co", "1a", 0, 0, 0], ["Ir", "1e", 0.5, 0.5, 0], ["Se", "2i", 0.1842, 0.7053, 0.133], ["Se", "2i", 0.2933, 0.4136, 0.4949], ["Se", "2i", 0.2952, 0.0343, 0.8425]], "relaxed_in": "r²SCAN", "starting_structure": "a calculated one from the Alexandria database"}, "ground_state": {"method": "r²SCAN", "program": "dft", "energy_above_hull_meV_per_atom": 82, "magnetic_order": "none"}, "notes_on_the_results": {"notes": ["In this method it is a semimetal, whose few free carriers depend on how the Fermi level is smeared. Their plasma energy comes out about 0.6 eV (0.7 at 46° from c, 0.6 at 19° from b and 0.4 at 19° from a), which is too rough to count as a value, and the plasmon gets none either.", "Up to 8 eV, the mean ε₂ of the transitions between bands has a local peak of 20 at 1.7 eV. It is already over 1 at 0.3 eV, the lowest energy that is looked at, so no onset is given.", "The absorption of a small sphere of it in water has no strong, clear peak between 0.5 and 5 eV, but rises to 69 μm² per μm³ by 5 eV. The sphere's plasmon needs ε₁ near −3.5 and a small ε₂.", "From 5.09 eV to 8 eV, the highest that is looked at, ε₁ is negative for one polarisation and positive for another, and that is the widest of several such stretches. But to count as hyperbolic it has to be larger in size than ε₂ in both, and no such range is 0.05 eV wide. Within that stretch it comes nearest at 6.16 eV, where ε is −1.6 + 5.8i at 38° from b and 1.3 + 4.3i at 49° from c.", "The remaining notes are on the crystal's structure and ground state.", "The ground state's bands, in r²SCAN, touch or overlap only slightly, and that functional can close a real gap."]}, "run_times": {"this_property": ["r²SCAN single point with independent-particle optics (8 atoms, 392 k-points, 122 bands, k·p interpolation between the k-points): 95 s on 16 vCPUs (AMD EPYC)."]}}